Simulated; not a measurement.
{"formula": "NH4NaMnP2O7·3H2O", "space_group": "Cc", "property": "infrared spectrum", "method": {"name": "r²SCAN+U (U = 1.7 eV on Mn), from the harmonic vibrations at Γ and the Born charges, with those charges from Berry phases, and with the electronic permittivity in HSE06", "program": "dft", "known_error": "In our tests of r²SCAN on 200 measured infrared and Raman lines of 41 crystals, half of the frequencies were within 1.6% and nine in ten within 7%, soft ones worst, but no intensity was compared with a measurement; none of those tests was on a magnet."}, "notes": ["In our tests HSE06's electronic permittivity was 5% below the measured one in MnO, and 7 to 25% below PBEsol+U's in four oxides.", "By symmetry, the optical modes are 73A′ + 74A″, seen in both Raman and infrared spectra.", "Only a few kinds of bond are examined in naming a mode's motion, so it may also stretch others.", "The lines are at their harmonic, transverse frequencies. Stability away from Γ wasn't calculated. Intensities are areas, averaged over directions and for a mole of the formula as it's written. A relative one has the largest as 100. Brackets give the direction of the field that is absorbed. Only the main shares of the kinetic energy are given.", "Harmonic stretches of bonds to H lie several per cent above the real ones.", "The remaining notes are on the crystal's structure and ground state.", "In our tests on oxides of divalent Mn or Ni, the gap in r²SCAN with a U was mostly too narrow, by up to 1.8 eV.", "r²SCAN+U can choose the wrong magnetic order, or give one to a crystal that really has none."], "caution": "Some of these results are doubtful; see the notes after them.", "structure": {"cell": {"a": 10.067, "b": 16.268, "c": 5.575, "beta": 103.93}, "sites": [["Na", "4a", 0.0053, 0.0606, 0.0015], ["Mn", "4a", 0.0378, 0.2569, 0.7725], ["P", "4a", 0.3312, 0.3727, 0.9028], ["P", "4a", 0.3508, 0.2123, 0.6939], ["O", "4a", 0.1506, 0.1811, 0.0989], ["O", "4a", 0.1553, 0.0375, 0.7353], ["O", "4a", 0.1764, 0.3605, 0.8579], ["O", "4a", 0.1958, 0.2023, 0.5991], ["O", "4a", 0.3646, 0.4559, 0.8134], ["O", "4a", 0.3819, 0.3096, 0.7132], ["O", "4a", 0.405, 0.038, 0.2492], ["O", "4a", 0.403, 0.177, 0.9538], ["O", "4a", 0.4085, 0.3488, 0.1619], ["O", "4a", 0.4285, 0.1806, 0.5111], ["N", "4a", 0.1418, 0.4356, 0.3189], ["H", "4a", 0.0552, 0.4724, 0.2898], ["H", "4a", 0.1476, 0.4018, 0.4763], ["H", "4a", 0.1355, 0.3971, 0.1696], ["H", "4a", 0.1581, 0.0915, 0.6617], ["H", "4a", 0.1591, 0.1949, 0.2738], ["H", "4a", 0.2441, 0.1757, 0.08], ["H", "4a", 0.2279, 0.4728, 0.3381], ["H", "4a", 0.2429, 0.0119, 0.7349], ["H", "4a", 0.3958, 0.0691, 0.0966], ["H", "4a", 0.4133, 0.0831, 0.3698]], "relaxed_in": "r²SCAN+U (U = 1.7 eV on Mn)", "starting_structure": "a measured one from the Crystallography Open Database"}, "values": {"infrared_active_lines": 147, "strongest_line_cm-1": 3533, "its_intensity_km_per_mol": 1429, "total_intensity_km_per_mol": 19514, "highest_polar_longitudinal_frequency_cm-1": 3613, "lines": [{"frequency_cm-1": 84, "symmetry": "A″ (∥ b)", "relative_intensity": 0, "raman_active": true, "kinetic_energy": "O 60%, Mn 18%, P 15%"}, {"frequency_cm-1": 86, "symmetry": "A′ (⊥ b)", "relative_intensity": 0, "raman_active": true, "kinetic_energy": "O 45%, Mn 20%, P 18%"}, {"frequency_cm-1": 94, "symmetry": "A′ (⊥ b)", "relative_intensity": 0, "raman_active": true, "kinetic_energy": "O 48%, Mn 27%, Na 17%"}, {"frequency_cm-1": 99, "symmetry": "A′ (⊥ b)", "relative_intensity": 0, "raman_active": true, "kinetic_energy": "O 57%, Na 17%"}, {"frequency_cm-1": 104, "symmetry": "A″ (∥ b)", "relative_intensity": 0, "raman_active": true, "kinetic_energy": "O 73%"}, {"frequency_cm-1": 105, "symmetry": "A′ (⊥ b)", "relative_intensity": 1, "raman_active": true, "kinetic_energy": "O 69%"}, {"frequency_cm-1": 114, "symmetry": "A″ (∥ b)", "relative_intensity": 0, "raman_active": true, "kinetic_energy": "O 46%, N 18%, Na 17%"}, {"frequency_cm-1": 121, "symmetry": "A′ (⊥ b)", "relative_intensity": 0, "raman_active": true, "kinetic_energy": "O 57%"}, {"frequency_cm-1": 124, "symmetry": "A′ (⊥ b)", "relative_intensity": 2, "raman_active": true, "kinetic_energy": "O 51%, N 28%"}, {"frequency_cm-1": 124, "symmetry": "A″ (∥ b)", "relative_intensity": 0, "raman_active": true, "kinetic_energy": "O 36%, N 30%"}, {"frequency_cm-1": 134, "symmetry": "A″ (∥ b)", "relative_intensity": 0, "raman_active": true, "kinetic_energy": "O 70%", "motion": "shifts H₂O groups"}, {"frequency_cm-1": 135, "symmetry": "A′ (⊥ b)", "relative_intensity": 2, "raman_active": true, "kinetic_energy": "O 55%, N 19%"}, {"frequency_cm-1": 136, "symmetry": "A′ (⊥ b)", "relative_intensity": 3, "raman_active": true, "kinetic_energy": "O 65%"}, {"frequency_cm-1": 139, "symmetry": "A″ (∥ b)", "relative_intensity": 0, "raman_active": true, "kinetic_energy": "O 50%"}, {"frequency_cm-1": 146, "symmetry": "A″ (∥ b)", "relative_intensity": 1, "raman_active": true, "kinetic_energy": "O 51%, Na 20%"}, {"frequency_cm-1": 147, "symmetry": "A′ (⊥ b)", "relative_intensity": 3, "raman_active": true, "kinetic_energy": "O 47%, Na 21%, N 16%"}, {"frequency_cm-1": 151, "symmetry": "A′ (⊥ b)", "relative_intensity": 0, "raman_active": true, "kinetic_energy": "O 77%"}, {"frequency_cm-1": 158, "symmetry": "A″ (∥ b)", "relative_intensity": 0, "raman_active": true, "kinetic_energy": "O 52%, Mn 16%"}, {"frequency_cm-1": 161, "symmetry": "A′ (⊥ b)", "relative_intensity": 1, "raman_active": true, "kinetic_energy": "O 57%, Na 30%"}, {"frequency_cm-1": 161, "symmetry": "A″ (∥ b)", "relative_intensity": 6, "raman_active": true, "kinetic_energy": "O 53%, N 22%"}, {"frequency_cm-1": 164, "symmetry": "A″ (∥ b)", "relative_intensity": 3, "raman_active": true, "kinetic_energy": "O 58%, Mn 16%"}, {"frequency_cm-1": 168, "symmetry": "A″ (∥ b)", "relative_intensity": 0, "raman_active": true, "kinetic_energy": "O 43%, Mn 24%"}, {"frequency_cm-1": 174, "symmetry": "A″ (∥ b)", "relative_intensity": 2, "raman_active": true, "kinetic_energy": "O 49%, Na 20%"}, {"frequency_cm-1": 179, "symmetry": "A′ (⊥ b)", "relative_intensity": 10, "raman_active": true, "kinetic_energy": "O 52%, Mn 31%"}, {"frequency_cm-1": 183, "symmetry": "A″ (∥ b)", "relative_intensity": 4, "raman_active": true, "kinetic_energy": "O 58%, Mn 18%"}, {"frequency_cm-1": 187, "symmetry": "A″ (∥ b)", "relative_intensity": 0, "raman_active": true, "kinetic_energy": "O 41%, Na 38%"}, {"frequency_cm-1": 188, "symmetry": "A″ (∥ b)", "relative_intensity": 1, "raman_active": true, "kinetic_energy": "O 56%"}, {"frequency_cm-1": 190, "symmetry": "A′ (⊥ b)", "relative_intensity": 5, "raman_active": true, "kinetic_energy": "O 56%, Na 17%"}, {"frequency_cm-1": 191, "symmetry": "A′ (⊥ b)", "relative_intensity": 3, "raman_active": true, "kinetic_energy": "O 43%, Mn 24%, Na 17%"}, {"frequency_cm-1": 196, "symmetry": "A′ (⊥ b)", "relative_intensity": 2, "raman_active": true, "kinetic_energy": "O 66%"}, {"frequency_cm-1": 199, "symmetry": "A″ (∥ b)", "relative_intensity": 1, "raman_active": true, "kinetic_energy": "O 46%, Mn 28%"}, {"frequency_cm-1": 205, "symmetry": "A″ (∥ b)", "relative_intensity": 0, "raman_active": true, "kinetic_energy": "O 47%, N 30%"}, {"frequency_cm-1": 212, "symmetry": "A′ (⊥ b)", "relative_intensity": 5, "raman_active": true, "kinetic_energy": "Mn 42%, O 41%"}, {"frequency_cm-1": 215, "symmetry": "A′ (⊥ b)", "relative_intensity": 6, "raman_active": true, "kinetic_energy": "O 43%, N 25%"}, {"frequency_cm-1": 222, "symmetry": "A″ (∥ b)", "relative_intensity": 2, "raman_active": true, "kinetic_energy": "O 60%, Mn 18%"}, {"frequency_cm-1": 223, "symmetry": "A′ (⊥ b)", "relative_intensity": 0, "raman_active": true, "kinetic_energy": "O 70%"}, {"frequency_cm-1": 227, "symmetry": "A′ (⊥ b)", "relative_intensity": 0, "raman_active": true, "kinetic_energy": "O 56%, Na 26%"}, {"frequency_cm-1": 230, "symmetry": "A″ (∥ b)", "relative_intensity": 2, "raman_active": true, "kinetic_energy": "O 68%, Na 16%", "motion": "shifts H₂O groups"}, {"frequency_cm-1": 236, "symmetry": "A″ (∥ b)", "relative_intensity": 0, "raman_active": true, "kinetic_energy": "O 64%, Na 18%"}, {"frequency_cm-1": 248, "symmetry": "A″ (∥ b)", "relative_intensity": 0, "raman_active": true, "kinetic_energy": "O 65%, Mn 22%"}, {"frequency_cm-1": 249, "symmetry": "A′ (⊥ b)", "relative_intensity": 0, "raman_active": true, "kinetic_energy": "O 53%, Na 28%"}, {"frequency_cm-1": 254, "symmetry": "A″ (∥ b)", "relative_intensity": 0, "raman_active": true, "kinetic_energy": "O 64%, Na 28%"}, {"frequency_cm-1": 254, "symmetry": "A′ (⊥ b)", "relative_intensity": 13, "raman_active": true, "kinetic_energy": "O 66%"}, {"frequency_cm-1": 260, "symmetry": "A″ (∥ b)", "relative_intensity": 0, "raman_active": true, "kinetic_energy": "O 61%"}, {"frequency_cm-1": 266, "symmetry": "A″ (∥ b)", "relative_intensity": 0, "raman_active": true, "kinetic_energy": "O 66%"}, {"frequency_cm-1": 268, "symmetry": "A′ (⊥ b)", "relative_intensity": 11, "raman_active": true, "kinetic_energy": "O 65%"}, {"frequency_cm-1": 284, "symmetry": "A′ (⊥ b)", "relative_intensity": 2, "raman_active": true, "kinetic_energy": "O 70%, Na 16%", "motion": "shifts H₂O groups"}, {"frequency_cm-1": 293, "symmetry": "A″ (∥ b)", "relative_intensity": 0, "raman_active": true, "kinetic_energy": "O 81%", "motion": "shifts H₂O groups"}, {"frequency_cm-1": 295, "symmetry": "A′ (⊥ b)", "relative_intensity": 2, "raman_active": true, "kinetic_energy": "O 73%", "motion": "shifts H₂O groups"}, {"frequency_cm-1": 316, "symmetry": "A′ (⊥ b)", "relative_intensity": 0, "raman_active": true, "kinetic_energy": "O 86%"}, {"frequency_cm-1": 318, "symmetry": "A″ (∥ b)", "relative_intensity": 0, "raman_active": true, "kinetic_energy": "O 86%", "motion": "bends P₂O₇ groups"}, {"frequency_cm-1": 333, "symmetry": "A″ (∥ b)", "relative_intensity": 0, "raman_active": true, "kinetic_energy": "O 79%", "motion": "stretches Mn–O"}, {"frequency_cm-1": 334, "symmetry": "A′ (⊥ b)", "relative_intensity": 0, "raman_active": true, "kinetic_energy": "O 82%", "motion": "bends P₂O₇ groups"}, {"frequency_cm-1": 343, "symmetry": "A′ (⊥ b)", "relative_intensity": 1, "raman_active": true, "kinetic_energy": "O 82%", "motion": "bends P₂O₇ groups"}, {"frequency_cm-1": 350, "symmetry": "A″ (∥ b)", "relative_intensity": 0, "raman_active": true, "kinetic_energy": "O 89%", "motion": "bends P₂O₇ groups"}, {"frequency_cm-1": 369, "symmetry": "A″ (∥ b)", "relative_intensity": 0, "raman_active": true, "kinetic_energy": "O 82%", "motion": "bends P₂O₇ groups"}, {"frequency_cm-1": 379, "symmetry": "A′ (⊥ b)", "relative_intensity": 0, "raman_active": true, "kinetic_energy": "O 79%", "motion": "bends P₂O₇ groups"}, {"frequency_cm-1": 393, "symmetry": "A′ (⊥ b)", "relative_intensity": 2, "raman_active": true, "kinetic_energy": "H 81%", "motion": "turns NH₄ groups"}, {"frequency_cm-1": 394, "symmetry": "A″ (∥ b)", "relative_intensity": 0, "raman_active": true, "kinetic_energy": "H 81%", "motion": "turns NH₄ groups"}, {"frequency_cm-1": 438, "symmetry": "A′ (⊥ b)", "relative_intensity": 2, "raman_active": true, "kinetic_energy": "O 83%", "motion": "bends P₂O₇ groups"}, {"frequency_cm-1": 444, "symmetry": "A″ (∥ b)", "relative_intensity": 0, "raman_active": true, "kinetic_energy": "O 85%", "motion": "bends P₂O₇ groups"}, {"frequency_cm-1": 454, "symmetry": "A′ (⊥ b)", "relative_intensity": 1, "raman_active": true, "kinetic_energy": "H 49%, O 45%"}, {"frequency_cm-1": 458, "symmetry": "A″ (∥ b)", "relative_intensity": 6, "raman_active": true, "kinetic_energy": "H 54%, O 39%"}, {"frequency_cm-1": 460, "symmetry": "A′ (⊥ b)", "relative_intensity": 2, "raman_active": true, "kinetic_energy": "H 82%", "motion": "turns H₂O groups"}, {"frequency_cm-1": 468, "symmetry": "A″ (∥ b)", "relative_intensity": 1, "raman_active": true, "kinetic_energy": "H 63%, O 32%"}, {"frequency_cm-1": 473, "symmetry": "A′ (⊥ b)", "relative_intensity": 3, "raman_active": true, "kinetic_energy": "H 53%, O 40%"}, {"frequency_cm-1": 478, "symmetry": "A″ (∥ b)", "relative_intensity": 1, "raman_active": true, "kinetic_energy": "H 69%, O 26%", "motion": "turns NH₄ groups"}, {"frequency_cm-1": 488, "symmetry": "A″ (∥ b)", "relative_intensity": 0, "raman_active": true, "kinetic_energy": "O 66%, H 18%, P 16%", "motion": "bends P₂O₇ groups"}, {"frequency_cm-1": 496, "symmetry": "A′ (⊥ b)", "relative_intensity": 3, "raman_active": true, "kinetic_energy": "H 74%, O 18%", "motion": "turns NH₄ groups"}, {"frequency_cm-1": 499, "symmetry": "A′ (⊥ b)", "relative_intensity": 2, "raman_active": true, "kinetic_energy": "O 76%, P 21%", "motion": "bends P₂O₇ groups"}, {"frequency_cm-1": 515, "symmetry": "A″ (∥ b)", "relative_intensity": 1, "raman_active": true, "kinetic_energy": "O 49%, H 35%, P 16%", "motion": "bends P₂O₇ groups"}, {"frequency_cm-1": 523, "symmetry": "A″ (∥ b)", "relative_intensity": 0, "raman_active": true, "kinetic_energy": "H 44%, O 42%"}, {"frequency_cm-1": 523, "symmetry": "A′ (⊥ b)", "relative_intensity": 3, "raman_active": true, "kinetic_energy": "O 65%, P 21%", "motion": "bends P₂O₇ groups"}, {"frequency_cm-1": 538, "symmetry": "A′ (⊥ b)", "relative_intensity": 16, "raman_active": true, "kinetic_energy": "O 50%, H 25%, P 24%", "motion": "bends P₂O₇ groups"}, {"frequency_cm-1": 549, "symmetry": "A″ (∥ b)", "relative_intensity": 36, "raman_active": true, "kinetic_energy": "O 52%, P 33%", "motion": "bends P₂O₇ groups"}, {"frequency_cm-1": 561, "symmetry": "A″ (∥ b)", "relative_intensity": 0, "raman_active": true, "kinetic_energy": "O 68%, P 16%, H 16%", "motion": "bends P₂O₇ groups"}, {"frequency_cm-1": 570, "symmetry": "A′ (⊥ b)", "relative_intensity": 4, "raman_active": true, "kinetic_energy": "O 64%, P 23%", "motion": "bends P₂O₇ groups"}, {"frequency_cm-1": 572, "symmetry": "A″ (∥ b)", "relative_intensity": 5, "raman_active": true, "kinetic_energy": "H 67%, O 26%", "motion": "turns H₂O groups"}, {"frequency_cm-1": 580, "symmetry": "A′ (⊥ b)", "relative_intensity": 5, "raman_active": true, "kinetic_energy": "H 75%, O 20%", "motion": "turns H₂O groups"}, {"frequency_cm-1": 600, "symmetry": "A′ (⊥ b)", "relative_intensity": 3, "raman_active": true, "kinetic_energy": "H 59%, O 30%", "motion": "turns H₂O groups"}, {"frequency_cm-1": 602, "symmetry": "A″ (∥ b)", "relative_intensity": 0, "raman_active": true, "kinetic_energy": "O 62%, P 22%, H 16%", "motion": "bends P₂O₇ groups"}, {"frequency_cm-1": 615, "symmetry": "A′ (⊥ b)", "relative_intensity": 11, "raman_active": true, "kinetic_energy": "O 49%, H 41%"}, {"frequency_cm-1": 620, "symmetry": "A″ (∥ b)", "relative_intensity": 2, "raman_active": true, "kinetic_energy": "H 88%", "motion": "turns H₂O groups"}, {"frequency_cm-1": 642, "symmetry": "A′ (⊥ b)", "relative_intensity": 11, "raman_active": true, "kinetic_energy": "H 89%", "motion": "turns H₂O groups"}, {"frequency_cm-1": 653, "symmetry": "A″ (∥ b)", "relative_intensity": 2, "raman_active": true, "kinetic_energy": "H 88%", "motion": "turns H₂O groups"}, {"frequency_cm-1": 686, "symmetry": "A′ (⊥ b)", "relative_intensity": 6, "raman_active": true, "kinetic_energy": "H 84%", "motion": "turns H₂O groups"}, {"frequency_cm-1": 697, "symmetry": "A″ (∥ b)", "relative_intensity": 2, "raman_active": true, "kinetic_energy": "H 92%", "motion": "turns H₂O groups"}, {"frequency_cm-1": 717, "symmetry": "A′ (⊥ b)", "relative_intensity": 11, "raman_active": true, "kinetic_energy": "H 83%", "motion": "turns H₂O groups"}, {"frequency_cm-1": 738, "symmetry": "A″ (∥ b)", "relative_intensity": 0, "raman_active": true, "kinetic_energy": "O 54%, P 40%", "motion": "stretches P–O symmetrically"}, {"frequency_cm-1": 743, "symmetry": "A′ (⊥ b)", "relative_intensity": 7, "raman_active": true, "kinetic_energy": "H 44%, O 32%, P 23%"}, {"frequency_cm-1": 769, "symmetry": "A″ (∥ b)", "relative_intensity": 8, "raman_active": true, "kinetic_energy": "H 88%", "motion": "turns H₂O groups"}, {"frequency_cm-1": 777, "symmetry": "A′ (⊥ b)", "relative_intensity": 0, "raman_active": true, "kinetic_energy": "H 72%, O 18%", "motion": "turns H₂O groups"}, {"frequency_cm-1": 801, "symmetry": "A″ (∥ b)", "relative_intensity": 2, "raman_active": true, "kinetic_energy": "H 94%", "motion": "turns H₂O groups"}, {"frequency_cm-1": 804, "symmetry": "A′ (⊥ b)", "relative_intensity": 2, "raman_active": true, "kinetic_energy": "H 95%", "motion": "turns H₂O groups"}, {"frequency_cm-1": 849, "symmetry": "A″ (∥ b)", "relative_intensity": 2, "raman_active": true, "kinetic_energy": "H 95%", "motion": "turns H₂O groups"}, {"frequency_cm-1": 878, "symmetry": "A′ (⊥ b)", "relative_intensity": 25, "raman_active": true, "kinetic_energy": "H 53%, O 39%", "motion": "turns H₂O groups"}, {"frequency_cm-1": 895, "symmetry": "A″ (∥ b)", "relative_intensity": 2, "raman_active": true, "kinetic_energy": "H 89%", "motion": "turns H₂O groups"}, {"frequency_cm-1": 902, "symmetry": "A″ (∥ b)", "relative_intensity": 55, "raman_active": true, "kinetic_energy": "O 72%, P 20%", "motion": "stretches P–O antisymmetrically"}, {"frequency_cm-1": 905, "symmetry": "A′ (⊥ b)", "relative_intensity": 5, "raman_active": true, "kinetic_energy": "O 47%, H 39%", "motion": "stretches P–O antisymmetrically"}, {"frequency_cm-1": 973, "symmetry": "A′ (⊥ b)", "relative_intensity": 1, "raman_active": true, "kinetic_energy": "O 98%", "motion": "stretches P–O"}, {"frequency_cm-1": 976, "symmetry": "A″ (∥ b)", "relative_intensity": 0, "raman_active": true, "kinetic_energy": "O 97%", "motion": "stretches P–O"}, {"frequency_cm-1": 1021, "symmetry": "A″ (∥ b)", "relative_intensity": 9, "raman_active": true, "kinetic_energy": "O 77%, P 22%", "motion": "stretches P–O symmetrically"}, {"frequency_cm-1": 1022, "symmetry": "A′ (⊥ b)", "relative_intensity": 14, "raman_active": true, "kinetic_energy": "O 79%, P 21%", "motion": "stretches P–O symmetrically"}, {"frequency_cm-1": 1060, "symmetry": "A″ (∥ b)", "relative_intensity": 2, "raman_active": true, "kinetic_energy": "O 56%, P 43%", "motion": "stretches P–O antisymmetrically"}, {"frequency_cm-1": 1060, "symmetry": "A′ (⊥ b)", "relative_intensity": 80, "raman_active": true, "kinetic_energy": "O 56%, P 43%", "motion": "stretches P–O antisymmetrically"}, {"frequency_cm-1": 1089, "symmetry": "A″ (∥ b)", "relative_intensity": 4, "raman_active": true, "kinetic_energy": "O 56%, P 43%", "motion": "stretches P–O antisymmetrically"}, {"frequency_cm-1": 1093, "symmetry": "A′ (⊥ b)", "relative_intensity": 48, "raman_active": true, "kinetic_energy": "O 55%, P 43%", "motion": "stretches P–O antisymmetrically"}, {"frequency_cm-1": 1108, "symmetry": "A′ (⊥ b)", "relative_intensity": 42, "raman_active": true, "kinetic_energy": "O 57%, P 42%", "motion": "stretches P–O antisymmetrically"}, {"frequency_cm-1": 1139, "symmetry": "A″ (∥ b)", "relative_intensity": 5, "raman_active": true, "kinetic_energy": "O 56%, P 43%", "motion": "stretches P–O antisymmetrically"}, {"frequency_cm-1": 1157, "symmetry": "A″ (∥ b)", "relative_intensity": 26, "raman_active": true, "kinetic_energy": "O 56%, P 44%", "motion": "stretches P–O antisymmetrically"}, {"frequency_cm-1": 1171, "symmetry": "A′ (⊥ b)", "relative_intensity": 17, "raman_active": true, "kinetic_energy": "O 55%, P 45%", "motion": "stretches P–O antisymmetrically"}, {"frequency_cm-1": 1442, "symmetry": "A′ (⊥ b)", "relative_intensity": 10, "raman_active": true, "kinetic_energy": "H 88%", "motion": "bends NH₄ groups"}, {"frequency_cm-1": 1450, "symmetry": "A″ (∥ b)", "relative_intensity": 4, "raman_active": true, "kinetic_energy": "H 87%", "motion": "bends NH₄ groups"}, {"frequency_cm-1": 1491, "symmetry": "A″ (∥ b)", "relative_intensity": 6, "raman_active": true, "kinetic_energy": "H 88%", "motion": "bends NH₄ groups"}, {"frequency_cm-1": 1503, "symmetry": "A′ (⊥ b)", "relative_intensity": 13, "raman_active": true, "kinetic_energy": "H 87%", "motion": "bends NH₄ groups"}, {"frequency_cm-1": 1512, "symmetry": "A′ (⊥ b)", "relative_intensity": 2, "raman_active": true, "kinetic_energy": "H 88%", "motion": "bends NH₄ groups"}, {"frequency_cm-1": 1555, "symmetry": "A″ (∥ b)", "relative_intensity": 0, "raman_active": true, "kinetic_energy": "H 88%", "motion": "bends NH₄ groups"}, {"frequency_cm-1": 1653, "symmetry": "A″ (∥ b)", "relative_intensity": 4, "raman_active": true, "kinetic_energy": "H 93%", "motion": "bends H₂O groups"}, {"frequency_cm-1": 1656, "symmetry": "A′ (⊥ b)", "relative_intensity": 12, "raman_active": true, "kinetic_energy": "H 93%", "motion": "bends H₂O groups"}, {"frequency_cm-1": 1668, "symmetry": "A′ (⊥ b)", "relative_intensity": 6, "raman_active": true, "kinetic_energy": "H 94%", "motion": "bends H₂O groups"}, {"frequency_cm-1": 1683, "symmetry": "A″ (∥ b)", "relative_intensity": 19, "raman_active": true, "kinetic_energy": "H 93%", "motion": "bends H₂O groups"}, {"frequency_cm-1": 1696, "symmetry": "A″ (∥ b)", "relative_intensity": 0, "raman_active": true, "kinetic_energy": "H 94%", "motion": "bends H₂O groups"}, {"frequency_cm-1": 1701, "symmetry": "A′ (⊥ b)", "relative_intensity": 0, "raman_active": true, "kinetic_energy": "H 94%", "motion": "bends H₂O groups"}, {"frequency_cm-1": 1730, "symmetry": "A′ (⊥ b)", "relative_intensity": 0, "raman_active": true, "kinetic_energy": "H 99%", "motion": "bends NH₄ groups"}, {"frequency_cm-1": 1736, "symmetry": "A′ (⊥ b)", "relative_intensity": 0, "raman_active": true, "kinetic_energy": "H 100%", "motion": "bends NH₄ groups"}, {"frequency_cm-1": 1757, "symmetry": "A″ (∥ b)", "relative_intensity": 0, "raman_active": true, "kinetic_energy": "H 100%", "motion": "bends NH₄ groups"}, {"frequency_cm-1": 1768, "symmetry": "A″ (∥ b)", "relative_intensity": 0, "raman_active": true, "kinetic_energy": "H 100%", "motion": "bends NH₄ groups"}, {"frequency_cm-1": 3068, "symmetry": "A″ (∥ b)", "relative_intensity": 37, "raman_active": true, "kinetic_energy": "H 93%", "motion": "stretches N–H"}, {"frequency_cm-1": 3074, "symmetry": "A′ (⊥ b)", "relative_intensity": 38, "raman_active": true, "kinetic_energy": "H 94%", "motion": "stretches N–H"}, {"frequency_cm-1": 3117, "symmetry": "A″ (∥ b)", "relative_intensity": 35, "raman_active": true, "kinetic_energy": "H 94%", "motion": "stretches N–H"}, {"frequency_cm-1": 3124, "symmetry": "A′ (⊥ b)", "relative_intensity": 58, "raman_active": true, "kinetic_energy": "H 93%", "motion": "stretches N–H"}, {"frequency_cm-1": 3253, "symmetry": "A″ (∥ b)", "relative_intensity": 29, "raman_active": true, "kinetic_energy": "H 93%", "motion": "stretches N–H antisymmetrically"}, {"frequency_cm-1": 3254, "symmetry": "A′ (⊥ b)", "relative_intensity": 40, "raman_active": true, "kinetic_energy": "H 93%", "motion": "stretches N–H"}, {"frequency_cm-1": 3355, "symmetry": "A″ (∥ b)", "relative_intensity": 4, "raman_active": true, "kinetic_energy": "H 94%", "motion": "stretches O–H"}, {"frequency_cm-1": 3355, "symmetry": "A′ (⊥ b)", "relative_intensity": 95, "raman_active": true, "kinetic_energy": "H 94%", "motion": "stretches O–H"}, {"frequency_cm-1": 3366, "symmetry": "A″ (∥ b)", "relative_intensity": 43, "raman_active": true, "kinetic_energy": "H 93%", "motion": "stretches N–H antisymmetrically"}, {"frequency_cm-1": 3367, "symmetry": "A′ (⊥ b)", "relative_intensity": 16, "raman_active": true, "kinetic_energy": "H 93%", "motion": "stretches N–H antisymmetrically"}, {"frequency_cm-1": 3376, "symmetry": "A″ (∥ b)", "relative_intensity": 24, "raman_active": true, "kinetic_energy": "H 94%", "motion": "stretches O–H"}, {"frequency_cm-1": 3380, "symmetry": "A′ (⊥ b)", "relative_intensity": 63, "raman_active": true, "kinetic_energy": "H 94%", "motion": "stretches O–H"}, {"frequency_cm-1": 3508, "symmetry": "A″ (∥ b)", "relative_intensity": 8, "raman_active": true, "kinetic_energy": "H 95%", "motion": "stretches O–H"}, {"frequency_cm-1": 3513, "symmetry": "A′ (⊥ b)", "relative_intensity": 1, "raman_active": true, "kinetic_energy": "H 94%", "motion": "stretches O–H"}, {"frequency_cm-1": 3531, "symmetry": "A″ (∥ b)", "relative_intensity": 0, "raman_active": true, "kinetic_energy": "H 94%", "motion": "stretches O–H"}, {"frequency_cm-1": 3533, "symmetry": "A′ (⊥ b)", "relative_intensity": 100, "raman_active": true, "kinetic_energy": "H 94%", "motion": "stretches O–H"}, {"frequency_cm-1": 3586, "symmetry": "A″ (∥ b)", "relative_intensity": 66, "raman_active": true, "kinetic_energy": "H 94%", "motion": "stretches O–H"}, {"frequency_cm-1": 3587, "symmetry": "A′ (⊥ b)", "relative_intensity": 13, "raman_active": true, "kinetic_energy": "H 95%", "motion": "stretches O–H"}, {"frequency_cm-1": 3604, "symmetry": "A″ (∥ b)", "relative_intensity": 9, "raman_active": true, "kinetic_energy": "H 94%", "motion": "stretches O–H"}, {"frequency_cm-1": 3611, "symmetry": "A′ (⊥ b)", "relative_intensity": 8, "raman_active": true, "kinetic_energy": "H 93%", "motion": "stretches O–H"}]}, "ground_state": {"method": "r²SCAN+U", "program": "dft", "energy_above_hull_meV_per_atom": 0, "magnetic_order": "antiferromagnetic"}, "notes_on_the_results": {"notes": ["The second strongest line, at 3355 cm⁻¹, is 95% as strong as the strongest, so a small error could make them change places.", "The Born charges, as means over directions and each element's atoms, are 1.13 for Na, 2.38 for Mn, 3.29 for P, −1.48 for O, −0.76 for N and 0.55 for H. A line's dipole needn't follow from the mean Born charges, since their principal values run from −2.88 to −0.80 for O and from 0.22 to 1.26 for H."]}, "run_times": {"this_property": ["r²SCAN+U finite-difference Γ-point phonons with their ground state (50 atoms, 24 k-points, spin-polarised): 78 min on 16 vCPUs (Intel Xeon).", "r²SCAN+U single point with Berry-phase polarisation, 151 runs (50 atoms, 36 k-points, spin-polarised): 16 s to 1.7 min each on 16 vCPUs, summing to 1.8 h.", "HSE06 single point (50 atoms, 9 k-points, spin-polarised): 56 s on 16 vCPUs (Intel Xeon).", "HSE06 DFPT permittivity and Born charges with their ground state (50 atoms, 9 k-points, further k-points of its own for the field's response, spin-polarised): 12 min on 32 vCPUs (Intel Xeon).", "Together these used 57 vCPU-hours."]}}